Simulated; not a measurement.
{"material": "amorphous Sc₂Zn₂O₅ on GaN", "family": "amorphous insulators on GaN and silicon carbide", "design": {"channel": "GaN", "host": "Zn", "guest": "Sc", "share": 0.5, "nitrogen": 0}, "what": "one cell of amorphous Sc₂Zn₂O₅", "formula": "Sc26Zn26O65", "method": "Quenched from the melt with the learned potential PET-MAD, which also gave the vibrations, and relaxed with its cell in r²SCAN (our DFT code). The gap with vibrations is from one snapshot, so its difference from the gap at rest is noisy. A gap is at Γ. It passes over one filled level for every 20 anions, and up to as many empty ones that are spread over fewer than ten atoms. The optical permittivity is from r²SCAN in VASP.", "check_against_measurements": {"summary": "Barriers for holes were compared with 18 photoemission values from three groups, mostly of simple oxides on GaN. A change of insulator within one group's values was 0.63 eV off, against 1.03 eV for predicting no change, but among the metal oxides alone it was hardly better than predicting no change. Barriers for electrons failed the same check (1.6 eV off, no better than no change), and oxynitrides, the interface's own dipole and the other properties are unchecked.", "properties": {"barrier for holes": {"bar": "missed, with an error in a change of 0.63 eV, where 0.5 was allowed and predicting no change gives 1.03", "least_change_taken_as_resolved": "0.65 eV"}}, "failed": {"barrier for electrons": "an error in a change of 1.63 eV, against a bar of 0.50 and 1.60 for predicting no change"}}, "known_limit": "Against 12 measured cases on GaN and SiC, ten of this method's conduction edges were within about 0.8 eV, as often high as low. MgO's was about 3 eV too low, and that of an oxide of Al and Ti 1.5 eV too high. So a change in the barrier for electrons between insulators was no better than predicting none.", "caveats": ["By our own rule, a cell is partly crystallised if its cations' strongest Bragg peak is over half a perfect crystal's. Glassy ones have 0.15 to 0.4 of it, and some lie between.", "The hybrid's gaps of these glasses can miss those of real films by about 2 eV either way. Silica's is 9.9 eV against a measured 8.9 (Afanas'ev and Stesmans, 2000), and MgO's barriers on GaN are 2.3 eV for holes and 0.1 for electrons, against a measured 1.2 and 2.8 (Supardan and colleagues, 2019)."], "quench_ps": 14.7, "partly_crystallised": false, "density_g_cm3": 4.472, "optical_permittivity_zz": 4.051, "gap_ev": {"r2scan": 2.982, "hse06": 4.134, "dielectric_dependent_pbe0": 4.842, "dielectric_dependent_pbe0_with_vibrations": 4.572}, "cations": {"Sc": {"anions_around": 5.769, "median_bond_angstrom": 2.114}, "Zn": {"anions_around": 3.962, "median_bond_angstrom": 1.985}}, "largest_force_left_ev_angstrom": 0.044, "structure_from_learned_potential": {"lattice_angstrom": [[11.338, 0.0, 0.0], [0.0, 11.338, 0.0], [0.0, 0.0, 11.338]], "sites_fractional": [["O", 0.4836, 0.1469, 0.7406], ["O", 0.0482, 0.6812, 0.779], ["O", 0.9238, 0.9492, 0.7507], ["Zn", 0.8402, 0.6963, 0.326], ["Sc", 0.0824, 0.526, 0.8824], ["O", 0.5046, 0.5892, 0.7812], ["O", 0.9569, 0.821, 0.9947], ["Sc", 0.6944, 0.9249, 0.7735], ["Zn", 0.2225, 0.3614, 0.0663], ["Sc", 0.3884, 0.974, 0.7796], ["O", 0.2543, 0.1269, 0.7659], ["Sc", 0.6845, 0.6199, 0.817], ["Sc", 0.0711, 0.1277, 0.4638], ["O", 0.4134, 0.6688, 0.2587], ["Sc", 0.5044, 0.3277, 0.3786], ["O", 0.5917, 0.032, 0.0955], ["Sc", 0.294, 0.642, 0.1083], ["Zn", 0.656, 0.191, 0.1829], ["Sc", 0.1532, 0.3019, 0.7324], ["Sc", 0.0056, 0.6194, 0.6178], ["O", 0.6632, 0.6511, 0.6318], ["O", 0.9084, 0.0469, 0.4988], ["O", 0.9554, 0.266, 0.4063], ["O", 0.9011, 0.7512, 0.5678], ["Sc", 0.9385, 0.2147, 0.222], ["Zn", 0.2181, 0.7316, 0.7893], ["O", 0.4427, 0.5371, 0.0513], ["O", 0.5176, 0.9528, 0.3527], ["O", 0.3514, 0.7856, 0.6893], ["O", 0.7597, 0.8458, 0.3747], ["O", 0.6456, 0.3953, 0.691], ["Sc", 0.7915, 0.1872, 0.4646], ["O", 0.3717, 0.9952, 0.5922], ["Zn", 0.7563, 0.1846, 0.9624], ["Zn", 0.3991, 0.8384, 0.2861], ["O", 0.4957, 0.484, 0.5024], ["Zn", 0.531, 0.881, 0.0092], ["Zn", 0.4705, 0.4494, 0.6781], ["O", 0.8295, 0.5369, 0.8294], ["O", 0.1879, 0.5122, 0.1442], ["O", 0.3391, 0.3434, 0.7154], ["O", 0.6874, 0.3373, 0.4255], ["O", 0.1684, 0.2356, 0.5668], ["O", 0.6688, 0.1064, 0.5646], ["Zn", 0.101, 0.7113, 0.3917], ["Sc", 0.6793, 0.5013, 0.5276], ["Zn", 0.5113, 0.736, 0.6724], ["O", 0.3724, 0.2751, 0.0221], ["O", 0.0931, 0.3077, 0.1901], ["O", 0.8254, 0.9126, 0.1547], ["O", 0.6181, 0.8773, 0.617], ["Zn", 0.2161, 0.2873, 0.3061], ["Zn", 0.8959, 0.9519, 0.3348], ["Sc", 0.7945, 0.7559, 0.0559], ["Zn", 0.9553, 0.9062, 0.5796], ["O", 0.1513, 0.6986, 0.5518], ["Zn", 0.9518, 0.4258, 0.4443], ["O", 0.9758, 0.5017, 0.0146], ["Zn", 0.7311, 0.4372, 0.2847], ["O", 0.9073, 0.152, 0.0503], ["O", 0.7557, 0.7814, 0.8643], ["Sc", 0.2504, 0.8558, 0.553], ["Sc", 0.258, 0.9066, 0.0182], ["O", 0.3419, 0.981, 0.1829], ["Sc", 0.6439, 0.2151, 0.6993], ["O", 0.0171, 0.0695, 0.2907], ["O", 0.2586, 0.8551, 0.3821], ["O", 0.5399, 0.8916, 0.8379], ["O", 0.5639, 0.4494, 0.2359], ["O", 0.4889, 0.2077, 0.238], ["O", 0.8271, 0.2475, 0.6373], ["O", 0.8481, 0.3167, 0.8873], ["Zn", 0.7333, 0.7735, 0.53], ["O", 0.3784, 0.0268, 0.9505], ["Sc", 0.3396, 0.1819, 0.6071], ["Sc", 0.6705, 0.935, 0.2356], ["Sc", 0.431, 0.1092, 0.093], ["Zn", 0.3744, 0.2313, 0.855], ["O", 0.3365, 0.3876, 0.3502], ["O", 0.4595, 0.1832, 0.4771], ["Sc", 0.5368, 0.0066, 0.5205], ["Zn", 0.3981, 0.5439, 0.371], ["O", 0.0452, 0.4467, 0.7172], ["Sc", 0.8081, 0.4465, 0.0045], ["O", 0.028, 0.1753, 0.7885], ["Sc", 0.5645, 0.6121, 0.1545], ["O", 0.767, 0.1244, 0.2883], ["O", 0.0249, 0.8335, 0.3065], ["O", 0.6257, 0.7879, 0.1364], ["Sc", 0.1618, 0.9636, 0.2546], ["Zn", 0.3944, 0.0885, 0.3367], ["O", 0.6924, 0.5891, 0.018], ["Sc", 0.8601, 0.3991, 0.7234], ["O", 0.2112, 0.898, 0.8408], ["O", 0.3941, 0.7735, 0.0099], ["Zn", 0.9335, 0.7939, 0.8302], ["O", 0.7209, 0.5863, 0.3726], ["O", 0.2262, 0.1197, 0.3547], ["Zn", 0.9544, 0.986, 0.0638], ["O", 0.8586, 0.3873, 0.1869], ["Zn", 0.8781, 0.1166, 0.7288], ["O", 0.8971, 0.6556, 0.1717], ["Zn", 0.5034, 0.3753, 0.0837], ["O", 0.2368, 0.6121, 0.9143], ["Sc", 0.0158, 0.4922, 0.1888], ["O", 0.8656, 0.4972, 0.5691], ["Zn", 0.4103, 0.6297, 0.9068], ["Sc", 0.111, 0.0206, 0.7621], ["O", 0.1194, 0.9749, 0.5878], ["O", 0.1229, 0.0007, 0.0812], ["O", 0.6592, 0.2993, 0.0484], ["Zn", 0.0294, 0.7638, 0.1409], ["O", 0.724, 0.0975, 0.8198], ["O", 0.0226, 0.5552, 0.3629], ["O", 0.1956, 0.7828, 0.143], ["O", 0.144, 0.3495, 0.9136], ["Zn", 0.0037, 0.2516, 0.9455]]}, "structure_after_r2scan": {"lattice_angstrom": [[11.356, -0.16, -0.027], [-0.16, 11.174, 0.06], [-0.027, 0.06, 11.441]], "sites_fractional": [["O", 0.4823, 0.1494, 0.7409], ["O", 0.0454, 0.6849, 0.778], ["O", 0.9199, 0.9468, 0.7465], ["Zn", 0.8627, 0.6985, 0.3322], ["Sc", 0.0763, 0.5262, 0.8835], ["O", 0.5017, 0.5905, 0.7826], ["O", 0.9571, 0.8218, 0.9938], ["Sc", 0.6953, 0.9206, 0.7645], ["Zn", 0.2238, 0.3615, 0.0628], ["Sc", 0.3875, 0.9731, 0.7791], ["O", 0.2549, 0.1264, 0.7648], ["Sc", 0.6845, 0.6148, 0.8179], ["Sc", 0.0715, 0.1291, 0.463], ["O", 0.4144, 0.6717, 0.2558], ["Sc", 0.5081, 0.3317, 0.3792], ["O", 0.5983, 0.0397, 0.091], ["Sc", 0.293, 0.6429, 0.1088], ["Zn", 0.6588, 0.1989, 0.1878], ["Sc", 0.1564, 0.3046, 0.7334], ["Sc", 0.0051, 0.6214, 0.6181], ["O", 0.6681, 0.6492, 0.6366], ["O", 0.908, 0.0465, 0.4972], ["O", 0.9559, 0.2658, 0.4067], ["O", 0.9002, 0.748, 0.5559], ["Sc", 0.9343, 0.2117, 0.2238], ["Zn", 0.2155, 0.733, 0.7915], ["O", 0.4371, 0.5348, 0.0517], ["O", 0.5161, 0.9568, 0.3482], ["O", 0.3478, 0.786, 0.6915], ["O", 0.7553, 0.8469, 0.37], ["O", 0.6482, 0.3968, 0.6948], ["Sc", 0.7919, 0.1858, 0.4694], ["O", 0.3709, 0.9959, 0.5928], ["Zn", 0.7477, 0.1745, 0.9693], ["Zn", 0.3966, 0.8416, 0.2848], ["O", 0.5008, 0.4854, 0.5014], ["Zn", 0.5325, 0.8841, 0.0028], ["Zn", 0.4737, 0.4517, 0.676], ["O", 0.8325, 0.5366, 0.833], ["O", 0.1878, 0.5086, 0.1445], ["O", 0.3408, 0.3449, 0.7153], ["O", 0.689, 0.3377, 0.4279], ["O", 0.169, 0.2355, 0.5696], ["O", 0.6668, 0.1035, 0.5698], ["Zn", 0.116, 0.7107, 0.3869], ["Sc", 0.6863, 0.5016, 0.5322], ["Zn", 0.51, 0.7379, 0.6787], ["O", 0.3713, 0.2744, 0.0202], ["O", 0.0902, 0.3051, 0.1911], ["O", 0.8257, 0.9135, 0.1531], ["O", 0.6117, 0.8713, 0.6095], ["Zn", 0.2161, 0.2927, 0.3018], ["Zn", 0.8949, 0.9494, 0.3367], ["Sc", 0.7927, 0.7565, 0.0553], ["Zn", 0.9524, 0.905, 0.5794], ["O", 0.1524, 0.6947, 0.5508], ["Zn", 0.9546, 0.4276, 0.4446], ["O", 0.9742, 0.4934, 0.0168], ["Zn", 0.7364, 0.446, 0.2901], ["O", 0.904, 0.1516, 0.0531], ["O", 0.7537, 0.7806, 0.8631], ["Sc", 0.2491, 0.8551, 0.5534], ["Sc", 0.2576, 0.9085, 0.0188], ["O", 0.3411, 0.985, 0.1819], ["Sc", 0.6457, 0.2134, 0.7033], ["O", 0.0171, 0.0671, 0.2911], ["O", 0.2545, 0.8496, 0.38], ["O", 0.5399, 0.8888, 0.8317], ["O", 0.57, 0.4573, 0.2375], ["O", 0.4908, 0.2148, 0.2353], ["O", 0.8278, 0.2459, 0.64], ["O", 0.8425, 0.3111, 0.8884], ["Zn", 0.729, 0.7685, 0.5211], ["O", 0.3846, 0.0265, 0.9495], ["Sc", 0.3399, 0.1838, 0.6063], ["Sc", 0.6727, 0.937, 0.2335], ["Sc", 0.4367, 0.1117, 0.0908], ["Zn", 0.3755, 0.2304, 0.8552], ["O", 0.3402, 0.39, 0.3505], ["O", 0.4598, 0.184, 0.4757], ["Sc", 0.5335, 0.0055, 0.5168], ["Zn", 0.4054, 0.5482, 0.3715], ["O", 0.0459, 0.447, 0.7202], ["Sc", 0.8033, 0.4426, 0.0064], ["O", 0.0298, 0.1737, 0.7927], ["Sc", 0.5622, 0.6155, 0.147], ["O", 0.7641, 0.1232, 0.2911], ["O", 0.0172, 0.8241, 0.3066], ["O", 0.6243, 0.7909, 0.1287], ["Sc", 0.1605, 0.9661, 0.2532], ["Zn", 0.3943, 0.0938, 0.3335], ["O", 0.6893, 0.5869, 0.0148], ["Sc", 0.8623, 0.3982, 0.7277], ["O", 0.2103, 0.9003, 0.8429], ["O", 0.3915, 0.7747, 0.0087], ["Zn", 0.9298, 0.7919, 0.8321], ["O", 0.7367, 0.5906, 0.3838], ["O", 0.2265, 0.1212, 0.3548], ["Zn", 0.9564, 0.9868, 0.063], ["O", 0.8546, 0.383, 0.1908], ["Zn", 0.8774, 0.1177, 0.7388], ["O", 0.8915, 0.6513, 0.1676], ["Zn", 0.5032, 0.3753, 0.0883], ["O", 0.2323, 0.6129, 0.9165], ["Sc", 0.015, 0.4878, 0.188], ["O", 0.8708, 0.4932, 0.5714], ["Zn", 0.4051, 0.6264, 0.906], ["Sc", 0.1095, 0.0193, 0.7601], ["O", 0.1196, 0.9728, 0.5875], ["O", 0.1247, 0.0039, 0.0823], ["O", 0.6574, 0.3016, 0.0483], ["Zn", 0.0266, 0.7602, 0.1392], ["O", 0.7223, 0.0914, 0.8226], ["O", 0.024, 0.5578, 0.3577], ["O", 0.1927, 0.7826, 0.1445], ["O", 0.1427, 0.3507, 0.914], ["Zn", 0.9996, 0.2522, 0.9462]]}, "run_times": ["r²SCAN and HSE06 on the channel's crystal in our DFT code (4 atoms): 11 s on 16 vCPUs (Intel Xeon).", "melt, quench and vibrations of the glass with PET-MAD, 6 runs (117 atoms): 2,335 to 2,474 s each on 4 vCPUs (AMD EPYC).", "r²SCAN relaxation of the glass in our DFT code, 6 runs (117 atoms): 171 to 664 s each on 16 vCPUs (AMD EPYC, Intel Xeon).", "levels of the glass in our DFT code, once with HSE06 and twice with dielectric-dependent PBE0, 6 runs (117 atoms): 334 to 856 s each on 16 vCPUs (AMD EPYC, Intel Xeon).", "melt and quench of the insulator on the channel with PET-MAD, 10 runs (303 atoms): 978 to 2,049 s each on 16 vCPUs (AMD EPYC, Intel Xeon).", "r²SCAN relaxation of the stack in our DFT code, 10 runs (393 atoms): 326 to 1,011 s each on 16 vCPUs (AMD EPYC, Intel Xeon)."]}